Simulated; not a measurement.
{"formula": "RbAg2VCl8", "space_group": "P-1", "property": "Bader charges", "method": {"name": "r²SCAN+rVV10, with Bader's analysis of the density", "program": "our DFT code", "known_error": "In our tests on over 100 crystals, our DFT code's and VASP's mean charges of an element differed by 0.01 e in the median, and by about 0.3 e at most, in perchlorates, where our DFT code's match a calculation with all the electrons."}, "notes": ["Sites are numbered by element in the order of the structure's list, and are given only where an element's atoms differ by 0.05 e or more.", "A Bader charge is not an oxidation state: in a salt it's usually smaller, and in an alloy it also counts how the atoms share the space.", "Our own script averages the atoms' charges, and gives any maximum of the density on a bond between two like atoms of a non-metal or metalloid to those atoms.", "The remaining notes are on the crystal's structure and ground state.", "Without a U, the gap in r²SCAN+rVV10 of a compound with moments on an open d shell can be several times too narrow.", "r²SCAN+rVV10 can choose the wrong magnetic order, or give one to a crystal that really has none."], "caution": "The crystal's structure or ground state is in some doubt; see the notes after the results.", "structure": {"cell": {"a": 6.351, "b": 6.135, "c": 7.743, "alpha": 76.53, "beta": 86.04, "gamma": 87.57}, "sites": [["Rb", "1a", 0, 0, 0], ["Ag", "2i", 0.4672, 0.509, 0.7639], ["V", "1g", 0, 0.5, 0.5], ["Cl", "2i", 0.0147, 0.5558, 0.7857], ["Cl", "2i", 0.1746, 0.8178, 0.3934], ["Cl", "2i", 0.3229, 0.2905, 0.5372], ["Cl", "2i", 0.493, 0.2119, 0.0561]], "relaxed_in": "r²SCAN+rVV10", "starting_structure": "a calculated one from the Alexandria database"}, "values": {"mean_charges_e": {"Rb": 0.88, "Ag": 0.72, "V": 1.91, "Cl": -0.53}, "charges_of_unlike_sites_e": {"Cl1": -0.6, "Cl2": -0.52, "Cl3": -0.53, "Cl4": -0.48}, "mean_basin_volumes_Å3": {"Rb": 27.0, "Ag": 19.1, "V": 8.3, "Cl": 27.4}}, "ground_state": {"method": "r²SCAN+rVV10", "program": "our DFT code", "energy_above_hull_meV_per_atom": 50, "magnetic_order": "antiferromagnetic"}, "notes_on_the_results": {"notes": ["The remaining notes are on the crystal's structure and ground state.", "The crystal's relaxation moved far from the starting structure."]}, "run_times": {"this_property": ["Our DFT code, r²SCAN+rVV10 single point with Bader charges (24 atoms, 192 k-points, spin-polarised): 11 min on 16 vCPUs (Intel Xeon)."]}}